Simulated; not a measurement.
{"formula": "Pa8HfS17", "space_group": "C2/m", "property": "relaxed structure and formation energy", "method": {"name": "r²SCAN", "program": "dft", "known_error": "On compounds of Pa to Cm in our tests, with or without rVV10, it missed over 50 measured formation enthalpies by 0.07 to 0.08 eV per atom and 147 volumes by 2.2% on average. Its competing phases and elements may have used any of our builds. Put on one zero, their energies agreed within 0.13 meV per atom in nine of ten, but about one magnetic run in fifty ended in another state."}, "notes": ["The values with spin–orbit coupling rest on a further run, with no atom moved and the spins started along c. All the others leave it out. With Pa to Cm we haven't tested the coupling's effect on the formation energy against measurement, and it can differ much between functionals and between programs.", "The hull is built from a list of measured and predicted phases of these elements, in the same method. Most of those were relaxed by a learned potential and then loosely by DFT, which in a few left the potential's cell as it was.", "In our tests the cohesive energies of 22 transition metals missed by 0.4 eV per atom on average, and a compound carries its elements' errors in proportion.", "In our tests the cohesive energies of Th to Cm missed by up to 1 eV per atom.", "The states at the Fermi level are averaged over about 0.1 eV.", "A label such as Pa1 counts that element's sites, in the structure's order.", "Our list of phases has no other structure of this formula, so none was compared.", "Few compounds of Pa have been made, so a missing competing phase is likelier than usual.", "A partly filled 5f shell has several states in r²SCAN, and a calculation can end in one that is up to 0.1 eV per atom above the lowest, with another gap and another ranking of the magnetic orders.", "The moments on protactinium are the spins alone, without the orbital moment, which opposes the spin and is usually as large or larger. The real moments on protactinium, and their order, may be quite different, or they may vanish.", "Protactinium has no stable isotope, so this crystal is radioactive.", "r²SCAN puts the filled 5f levels of protactinium too high and the empty ones too low, which can close a gap, and then makes its magnetic order unreliable.", "r²SCAN can give a metal moments that are too large, or that the real one lacks, and can choose the wrong order."], "caution": "Some of these results are doubtful; see the notes after them.", "values": {"formation_energy_eV_per_atom": -1.916, "energy_above_hull_meV_per_atom": 0, "cohesive_energy_eV_per_atom": 6.05, "band_gap_eV": 0.0, "states_at_fermi_level_per_eV_per_atom": 0.54, "unenhanced_sommerfeld_coefficient_mJ_per_K2_per_mol_of_atoms": 1.28, "density_g_per_cm3": 7.19, "volume_Å3_per_atom": 22.84, "magnetic_order": "ferromagnetic", "kind_of_order_is_decided_in_this_method": true, "net_moment_μB_per_formula_unit": 10.0, "formation_energy_with_spin_orbit_eV_per_atom": -1.917, "band_gap_with_spin_orbit_eV": 0.0, "states_at_fermi_level_with_spin_orbit_per_eV_per_atom": 0.73, "dimensions_of_bonding": 3, "is_polar": false, "nearest_neighbours_Å": {"Hf–S": 2.45, "Pa–S": 2.73}, "neighbours": {"Pa1": "8 S at 2.76 to 2.84 Å [PaS₈ triangular dodecahedron]", "Pa2 and Pa3": "8 S at 2.73 to 2.96 Å", "Hf": "6 S (2 at 2.45 and 4 at 2.51 Å) [HfS₆ octahedron, angles 82 to 98°]", "S1": "6 Pa (2 at 2.83 and 4 at 2.96 Å)", "S2 and S7": "1 Hf at 2.45 to 2.51 Å and 3 Pa at 2.73 to 2.96 Å", "S3 and S4": "4 Pa at 2.76 to 2.90 Å", "S5": "4 Pa (1 at 2.91, 2 at 2.92 and 1 at 2.96 Å)", "S6": "4 Pa (2 at 2.80, 1 at 2.81 and 1 at 2.84 Å)"}, "lowest_mixture_of_other_formulas": [{"formula": "PaS2", "space_group": "P-62m", "share_of_atoms": 0.519, "formation_energy_eV_per_atom": -1.915, "structure_is_by_analogy": true}, {"formula": "Pa7S12", "space_group": "P-6", "share_of_atoms": 0.365, "formation_energy_eV_per_atom": -1.924, "structure_is_by_analogy": true}, {"formula": "HfS2", "space_group": "P-3m1", "share_of_atoms": 0.115, "formation_energy_eV_per_atom": -1.804, "structure_is_from": "the Materials Project"}], "energy_above_that_mixture_meV_per_atom": -10}, "structure": {"cell": {"a": 13.381, "b": 8.571, "c": 10.563, "beta": 101.37}, "sites": [["Pa", "4i", 0.2035, 0, 0.4618], ["Pa", "4i", 0.3204, 0, 0.9846], ["Pa", "8j", 0.0596, 0.2447, 0.6989], ["Hf", "2a", 0, 0, 0], ["S", "2c", 0, 0, 0.5], ["S", "4i", 0.0611, 0, 0.2341], ["S", "4i", 0.2117, 0, 0.7247], ["S", "4i", 0.3028, 0, 0.2479], ["S", "4i", 0.4803, 0, 0.8334], ["S", "8j", 0.1272, 0.3048, 0.4652], ["S", "8j", 0.1345, 0.1925, 0.9691]], "relaxed_in": "r²SCAN", "before_relaxation": {"source": "a guess, made by putting other elements into another crystal's structure, and relaxing or resizing it with learned potentials", "space_group": "C2/m", "cell": {"a": 13.427, "b": 8.571, "c": 10.581, "beta": 101.22}, "sites": [["Pa", "4i", 0.2057, 0, 0.4598], ["Pa", "4i", 0.3182, 0, 0.98], ["Pa", "8j", 0.0579, 0.2471, 0.6996], ["Hf", "2a", 0, 0, 0], ["S", "2c", 0, 0, 0.5], ["S", "4i", 0.061, 0, 0.2329], ["S", "4i", 0.2078, 0, 0.7229], ["S", "4i", 0.3035, 0, 0.2462], ["S", "4i", 0.4789, 0, 0.8327], ["S", "8j", 0.128, 0.3037, 0.4669], ["S", "8j", 0.1331, 0.1938, 0.9695]]}}, "notes_on_the_results": {"notes": ["DFT reaches this structure both by itself and after a learned potential has taken the relaxation's first steps. No distortion of lower symmetry was looked for, except any that an order of spins or orbitals brings, so the crystal may be unstable against one.", "Through its 8 S, Pa1 shares faces with 4 Pa, edges with 4 Pa, and corners with 5 Pa and 1 Hf. Through its 8 S, Pa2 shares faces with 2 Pa, edges with 5 Pa and 1 Hf, and corners with 4 Pa and 2 Hf. Through its 8 S, Pa3 shares faces with 5 Pa, edges with 3 Pa and 1 Hf, and corners with 3 Pa. Through its 6 S, Hf shares edges with 6 Pa, and corners with 6 Pa.", "The formation energy is relative to tetragonal Pa, hcp Hf and orthorhombic S₈.", "The relaxed crystal is itself among the listed phases, one built by analogy with a form of CoU₈S₁₇.", "Spin–orbit coupling's change in the states at the Fermi level is so large that it may come from a sharp peak in the density of states, and is then unreliable."]}, "run_times": {"relaxation_and_ground_state": ["The learned potential PET-MAD, first guess at the structure, which DFT may not use (26 atoms): 13 s on 4 vCPUs (AMD EPYC).", "r²SCAN single point, 43 runs: from 8 s (26 atoms, 72 k-points, light settings) to 4.2 min (52 atoms, 96 k-points, spin-polarised) on 16 vCPUs, summing to 56 min.", "r²SCAN relaxation, 4 runs (spin-polarised): from 46 s (26 atoms, 30 k-points, 4 steps) to 5.9 min (52 atoms, 36 k-points, 7 steps) on 16 vCPUs, summing to 13 min.", "r²SCAN single point (52 atoms, 36 k-points, spin-polarised, light settings): 7.6 min on 16 vCPUs (Intel Xeon).", "r²SCAN single point with band energies, 3 runs (26 atoms, 192 k-points, spin-polarised): from 1.8 min (bands at 35 k-points) to 2.4 min (bands at 15 k-points) on 16 vCPUs, summing to 6.5 min.", "r²SCAN single point with density of states (26 atoms, 36 k-points, 288-point k-mesh for the density of states, spin-polarised): 1.8 min on 16 vCPUs (Intel Xeon).", "r²SCAN+SOC single point with density of states (26 atoms, 36 k-points, 288-point k-mesh for the density of states): 4.7 min on 16 vCPUs (Intel Xeon).", "Together these used 24 vCPU-hours."]}}